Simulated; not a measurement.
{"material": "amorphous Si₂N₂O", "defect": "Tl in place of Si", "method": "These results are calculated by density functional theory, in the hybrid HSE06 unless a key names another functional. The film is modelled by 6 periodic cells, with no surface, which were chosen from 32 for a low energy, a wide gap and few dangling bonds. First the learned potential PET-MAD-S 1.6 quenched 1 from the melt at about 60 K/ps, with springs to keep hot anions from pairing; learned NEP potentials quenched 5 from the melt at about 4 K/ps and a chosen density, with springs against gas molecules, and the learned PET-MAD-S 1.6 annealed those. r²SCAN then aged each by keeping whichever of over 100 local disturbances lowered it, and r²SCAN+rVV10 relaxed it to zero stress. Plain r²SCAN then relaxed its atoms once more. Each site is a random Si atom of a cell. The film only relaxes about the defect, and isn't melted or annealed with it, so an impurity that was there during growth may be bonded otherwise. Our plane-wave PAW DFT code relaxed each charge at fixed volume and spin, first in r²SCAN (500 eV) from distorted starts and from the neighbouring charges' structures, and then in HSE06 (450 eV) from the best of those, at the k-point (¼, ¼, ¼), with Γ too for the band edges. Spin–orbit coupling and zero-point motion are left out. Charged cells have Kumagai and Oba's correction, and vertical levels that of Gake et al., both in our own code, with the film's dielectric constants from perturbation theory in r²SCAN, at Γ in one to three of its cells.", "known_error": "In our tests, mostly on vacancies, H and main-group guests in oxides and nitrides, a site's thermodynamic level in HSE06 moved by 0.05 eV in VASP at the same structures (root mean square), by 0.2 in a cell four times as large, and by 0.2 with 60% more starts, which moved a mean of six sites by 0.1. Most hardly moved, and a few by 1 eV or more. Those starts moved HSE06's vertical levels by 0.4 eV, and formation energies in both HSE06 and r²SCAN by 0.2, apart from two sites in Si₃N₄. Where we compared them, HSE06's gaps of such cells lay from about 1.5 eV under measured ones (SiO₂ and AlN) to about 1 over (Nb₂O₅), so whether a level near an edge is in a real film's gap isn't settled.", "check_against_measurements": "We found no measured level of an identified defect in an amorphous nitride. In HSE06, eleven vertical levels in amorphous oxides were 0.9 eV from measured absorption, photoemission and detrapping energies (root mean square), which misses our bar of 0.6, though an absorption also has the attraction that these leave out. The error in a change was 1.2 eV, against 2.1 for predicting none. HSE06's thermodynamic levels in two silicate glasses failed against redox potentials in melts: under 80% of pairs were in order, and changes were worse than predicting none. A melt compensates each charge and these cells don't, and the errors follow the defect's charge, by about 1 eV for each unit.", "definitions": "A level is the Fermi level at which two relaxed charges are equal in energy, whatever barrier lies between them. A vertical level keeps the atoms of its first charge, and has no attraction between electron and hole. Each method's edges are its own highest filled and lowest empty levels of the same cell with nothing added. They can be tail states, and they and the film's own traps can lie on the miscoordinated atoms that a fast quench leaves. U is the level at which a charge gains an electron less that at which it loses one. It is given only at sites where every carrier is on or beside the defect, and the spin on the Tl changes in both steps with no bond between anions made or broken, so its mean needn't be the difference of the mean levels. A carrier counts as spread if under about half of it lies in a sphere of 15 atoms' volume. So small a cell can't hold a shallow, hydrogen-like state. A state with no unpaired electron is spin-restricted. Each method has its own state of each charge, which is the lowest that it found, except that one with a spread carrier has to be 0.7 eV lower to count, and one with a carrier trapped elsewhere 0.5 eV. Charges that weren't tried can be lower, as the film itself can trap further carriers. A bond is any contact within 0.45 Å of the covalent radii's sum that no third atom bridges at over 80°. Formation energies have the Fermi level at the method's own valence edge, and exchange atoms with hcp Tl and Si. They leave out what the glass itself gained, where undoing the defect shows a gain. If the Tl held all the change, its formal valence would be the charge plus 4. An atom's spin or share is that in its Voronoi cell.", "charges_tried": ["0", "−1", "−2"], "charges_left_out_as_too_large_for_the_cell": ["−3"], "site": "3 of 6", "place_angstrom": [5.05, 2.54, 7.3], "bonds_of_the_Si_that_was_there_in_r2scan": "N at 1.71, N at 1.71, N at 1.73, N at 1.90 Å", "the_host_cells_atoms_by_number_of_bonds_in_r2scan": {"N": {"2": 1, "3": 42, "4": 1}, "O": {"2": 22}, "Si": {"4": 44}}, "structure_before_relaxing_made_from_the_r2scan_host": {"lattice_angstrom": [[10.882, 0.043, 0.028], [0.043, 10.531, -0.112], [0.028, -0.112, 10.928]], "positions_angstrom": {"N1": [3.54, 1.75, 7.59], "N2": [4.37, 1.35, 4.31], "N3": [6.91, 5.54, 5.62], "N4": [8.77, 7.48, 9.7], "N5": [7.25, 0.51, 3.97], "N6": [9.35, 7.92, 1.51], "N7": [2.83, 6.59, 3.69], "N8": [6.58, 8.0, 3.61], "N9": [4.87, 3.47, 5.88], "N10": [1.33, 0.74, 10.61], "N11": [2.66, 8.43, 6.0], "N12": [3.5, 10.51, 1.54], "N13": [9.22, 5.3, 0.28], "N14": [0.47, 10.29, 5.78], "N15": [8.69, 10.05, 10.65], "N16": [6.85, 6.48, 1.31], "N17": [10.92, 7.11, 3.71], "N18": [3.89, 5.09, 1.37], "N19": [2.04, 6.16, 10.32], "N20": [1.95, 9.88, 8.11], "N21": [6.34, 1.31, 6.62], "N22": [5.47, 5.63, 9.98], "N23": [1.88, 7.98, 1.6], "N24": [10.77, 5.55, 8.6], "N25": [2.93, 4.0, 3.85], "N26": [4.69, 7.68, 1.34], "N27": [8.09, 1.67, 8.77], "N28": [4.8, 7.43, 5.56], "N29": [6.72, 2.89, 4.08], "N30": [7.58, 9.65, 8.17], "N31": [2.05, 2.85, 5.73], "N32": [10.25, -0.04, 8.55], "N33": [5.35, 5.42, 3.75], "N34": [8.02, 5.11, 8.52], "N35": [9.54, 5.86, 6.01], "N36": [0.86, 2.49, 1.92], "N37": [0.3, 8.65, 10.29], "N38": [3.69, 9.12, 3.49], "N39": [1.55, 3.73, 10.6], "N40": [7.3, 3.44, 10.73], "N41": [10.88, 4.27, 4.09], "N42": [4.73, 9.72, 7.41], "N43": [5.84, 3.13, 8.7], "N44": [8.96, 3.05, 2.29], "O45": [6.29, 0.71, 10.39], "O46": [0.34, 7.77, 7.07], "O47": [1.95, 0.72, 3.89], "O48": [6.03, 8.27, 9.91], "O49": [2.86, 8.91, 10.51], "O50": [10.34, 1.63, 4.09], "O51": [3.95, 7.26, 8.25], "O52": [1.28, 5.48, 6.0], "O53": [9.19, 1.22, 6.46], "O54": [0.64, 2.01, 7.7], "O55": [7.22, 1.41, 1.57], "O56": [8.78, 5.78, 3.1], "O57": [8.95, 8.87, 4.18], "O58": [8.04, 3.49, 6.53], "O59": [10.03, 2.57, 10.71], "O60": [1.28, 5.42, 1.89], "O61": [6.84, 9.31, 5.75], "O62": [6.55, 7.17, 7.9], "O63": [6.74, 9.43, 1.44], "O64": [3.84, 0.51, 9.84], "O65": [0.08, 9.72, 2.98], "O66": [2.2, 4.15, 8.12], "Si67": [9.97, 5.73, 4.25], "Si68": [1.35, 4.88, 9.32], "Si69": [1.69, 7.78, 10.83], "Si70": [1.44, 6.79, 2.74], "Si71": [4.1, 8.18, 6.9], "Si72": [7.39, 8.16, 8.93], "Si73": [6.05, 1.45, 4.75], "Si74": [6.26, 7.97, 1.94], "Si75": [8.14, 5.13, 6.73], "Si76": [8.88, 3.58, 0.58], "Si77": [2.27, 5.05, 0.65], "Si78": [10.57, 2.9, 3.01], "Si79": [2.83, 0.15, 0.1], "Si80": [5.19, 6.1, 0.76], "Si81": [2.08, 2.7, 7.38], "Si82": [3.43, 8.73, 1.81], "Si83": [6.05, 4.27, 4.82], "Si84": [6.04, 6.73, 4.68], "Si85": [7.97, 2.02, 7.12], "Si86": [0.76, 10.09, 9.39], "Si87": [3.78, 5.25, 3.12], "Si88": [1.28, 9.05, 6.69], "Si89": [0.08, 6.16, 6.92], "Si90": [3.43, 7.88, 4.6], "Si91": [3.47, 0.17, 8.29], "Si92": [5.33, 7.04, 9.05], "Si93": [7.73, 2.02, 2.98], "Si94": [10.62, 0.82, 7.11], "Si95": [6.78, 2.12, 9.77], "Si96": [1.5, 4.24, 4.89], "Si97": [6.36, 10.09, 7.05], "Si98": [6.67, 4.49, 9.46], "Si99": [7.17, 0.12, 0.64], "Si100": [3.39, 0.25, 3.37], "Si101": [0.43, 0.3, 4.22], "Si102": [3.54, 2.79, 4.89], "Si103": [10.03, 8.44, 3.06], "Si104": [8.55, 6.32, 1.54], "Si105": [0.7, 2.42, 0.31], "Si106": [9.27, 5.8, 9.52], "Si107": [8.68, 0.1, 9.11], "Si108": [9.56, 8.53, 10.86], "Si109": [7.42, 9.37, 4.25], "Tl110": [5.05, 2.54, 7.3]}}, "gap_in_hse06_ev": 4.23, "gap_in_r2scan_ev": 3.28, "levels": [{"charges": "0/−1", "above_valence_edge_in_hse06_ev": 0.61, "below_conduction_edge_in_hse06_ev": 3.62, "above_valence_edge_in_r2scan_ev": 0.02, "notes_on_hse06": ["Here a carrier lies mainly on the film's atoms beyond the defect's first neighbours at charge 0, in a trap that the film has anyway or that the defect made."]}, {"charges": "−1/−2", "above_valence_edge_in_hse06_ev": 2.61, "below_conduction_edge_in_hse06_ev": 1.63, "above_valence_edge_in_r2scan_ev": 1.77}], "vertical_levels": [{"from_charge": "−1", "to_charge": "−2", "above_valence_edge_in_hse06_ev": 4.75, "below_conduction_edge_in_hse06_ev": -0.51, "notes_on_hse06": ["Here it lies within the conduction band."]}, {"from_charge": "−2", "to_charge": "−1", "above_valence_edge_in_hse06_ev": 0.94, "below_conduction_edge_in_hse06_ev": 3.29}], "states_in_hse06": [{"charge": "0", "unpaired_electrons": 1, "carriers": "some trapped elsewhere in the film", "lowest_of_the_charges_tried_at_fermi_levels": "below 0.61 eV", "formation_energy_in_r2scan_ev": 6.05, "bonds_of_the_added_Tl": "N at 1.97, N at 2.04, N at 2.13, N at 2.54 Å", "atoms_with_most_spin": [{"atom": "N36", "spin": 0.84, "from_the_added_atom_angstrom": 6.6, "bonds": "Si at 1.72, Si at 1.73 Å"}], "unpaired_electrons_tried_in_either_method": [1], "starts": {"HSE06": 3, "r²SCAN": 14}, "largest_force_ev_per_angstrom": 0.017, "relaxed_positions_of_atoms_that_moved_over_0.15_angstrom": {"N1": [3.14, 1.61, 7.6], "N9": [4.91, 3.43, 5.53], "N40": [7.44, 3.46, 10.89], "N43": [5.79, 3.21, 9.19], "O54": [0.38, 2.12, 7.55], "O55": [7.59, 1.33, 1.56], "Si73": [6.02, 1.59, 4.79], "Si81": [1.89, 2.65, 7.3], "Si83": [6.1, 4.32, 4.67], "Si95": [6.84, 2.14, 9.93], "Si98": [6.74, 4.53, 9.65], "Si102": [3.52, 2.78, 4.74], "Tl110": [4.78, 2.97, 7.52]}}, {"charge": "−1", "unpaired_electrons": 0, "lowest_of_the_charges_tried_at_fermi_levels": "above 0.61 eV and below 2.61 eV", "formation_energy_in_r2scan_ev": 6.08, "correction_included_in_hse06_ev": 0.1, "bonds_of_the_added_Tl": "N at 1.97, N at 2.05, N at 2.12, N at 2.54 Å", "unpaired_electrons_tried_in_either_method": [0], "starts": {"HSE06": 1, "r²SCAN": 7}, "largest_force_ev_per_angstrom": 0.045, "relaxed_positions_of_atoms_that_moved_over_0.15_angstrom": {"N1": [3.12, 1.6, 7.61], "N9": [4.9, 3.44, 5.55], "N40": [7.45, 3.46, 10.89], "N43": [5.8, 3.21, 9.19], "O45": [6.31, 0.74, 10.54], "O54": [0.36, 2.12, 7.52], "O55": [7.58, 1.33, 1.58], "Si81": [1.87, 2.64, 7.29], "Si83": [6.09, 4.31, 4.68], "Si95": [6.85, 2.15, 9.94], "Si98": [6.75, 4.53, 9.65], "Tl110": [4.76, 2.95, 7.53]}}, {"charge": "−2", "unpaired_electrons": 1, "carriers": "on or beside the defect", "lowest_of_the_charges_tried_at_fermi_levels": "above 2.61 eV", "formation_energy_in_r2scan_ev": 7.85, "correction_included_in_hse06_ev": 0.64, "bonds_of_the_added_Tl": "N at 2.09, N at 2.23, N at 2.39 Å", "atoms_with_most_spin": [{"atom": "Tl110", "spin": 0.48}, {"atom": "N9", "spin": 0.14, "from_the_added_atom_angstrom": 2.2, "bonds": "Si at 1.72, Si at 1.72, Si at 2.03, Tl at 2.23 Å"}, {"atom": "N43", "spin": 0.12, "from_the_added_atom_angstrom": 2.1, "bonds": "Si at 1.66, Si at 1.68, Tl at 2.09 Å"}], "unpaired_electrons_tried_in_either_method": [1], "starts": {"HSE06": 1, "r²SCAN": 12}, "largest_force_ev_per_angstrom": 0.032, "relaxed_positions_of_atoms_that_moved_over_0.15_angstrom": {"N1": [3.22, 1.74, 7.67], "N9": [5.0, 3.31, 5.52], "N29": [6.83, 2.95, 3.96], "N40": [7.43, 3.44, 10.85], "N43": [5.93, 3.19, 8.94], "O54": [0.37, 2.06, 7.53], "O55": [7.47, 1.35, 1.57], "O66": [1.92, 4.09, 8.06], "Si73": [5.99, 1.67, 4.86], "Si81": [1.88, 2.6, 7.3], "Si83": [6.1, 4.31, 4.66], "Si98": [6.76, 4.49, 9.6], "Tl110": [4.43, 3.8, 7.62]}}]}